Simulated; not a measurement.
{"material": "amorphous As₁₉S₄₄Se₃₇", "nominal_atomic_percent": {"As": 19.0, "S": 44.0, "Se": 37.0}, "how_its_cells_were_made": "A learned potential (a NEP) cooled 6 melts of about 100 atoms (starting temperature 1200 K) at 0.7 K/ps, under 0.3 GPa, and another, PET-MAD, annealed them. VASP, in r²SCAN+rVV10 without spin, then relaxed each glass's atoms and volume at 0 K. The melts were cooled under a load, which was chosen to bring six trial glasses near their measured densities. So fast a quench leaves more disorder than a real glass has, and the composition may really crystallise or unmix.", "cell": "Number 3 of 6. One cell's values scatter about the glass's.", "atoms_in_the_cell": {"As": 18, "S": 43, "Se": 36}, "structure": {"method": "A learned potential's quench, last relaxed in r²SCAN+rVV10 by our DFT code.", "cubic_cell_side_angstrom": 14.282, "positions_angstrom": {"As": [[2.51, 12.93, 4.37], [5.16, 10.79, 8.42], [7.12, 12.75, 2.9], [7.38, 6.34, 3.82], [7.43, 0.18, 13.87], [7.34, 8.3, 7.24], [10.2, 13.86, 3.49], [2.91, 9.45, 10.62], [12.88, 3.45, 3.43], [6.36, 2.71, 10.41], [13.99, 2.15, 10.47], [13.8, 8.99, 10.74], [4.59, 8.04, 4.92], [10.43, 9.45, 3.27], [1.58, 10.64, 7.12], [9.48, 2.55, 8.44], [0.74, 11.44, 1.2], [2.73, 0.12, 11.13]], "S": [[0.96, 2.85, 8.62], [12.57, 6.38, 13.79], [9.65, 13.83, 6.89], [13.7, 7.97, 7.25], [8.77, 6.23, 11.4], [2.06, 6.95, 1.77], [1.89, 1.17, 7.95], [6.77, 9.42, 9.17], [7.69, 3.81, 8.93], [9.11, 12.78, 1.81], [1.3, 5.14, 2.2], [7.78, 3.2, 12.12], [11.91, 11.07, 2.66], [4.29, 11.23, 10.51], [3.56, 0.92, 9.13], [10.65, 12.71, 8.32], [12.16, 4.66, 8.67], [2.99, 2.19, 12.05], [8.26, 0.71, 7.82], [6.55, 5.29, 5.72], [0.63, 4.26, 0.39], [8.59, 12.08, 10.81], [3.1, 1.85, 14.06], [10.22, 4.42, 14.27], [1.02, 10.7, 10.61], [5.46, 7.25, 3.01], [12.13, 1.08, 9.57], [12.02, 8.15, 4.27], [12.16, 2.13, 1.63], [11.32, 5.0, 2.86], [11.09, 7.7, 14.08], [12.58, 13.17, 13.4], [3.34, 9.66, 3.94], [3.6, 11.29, 13.6], [2.97, 12.25, 6.62], [6.24, 3.31, 5.16], [6.97, 7.13, 11.62], [10.42, 1.85, 10.45], [0.31, 8.15, 1.67], [9.24, 11.36, 9.04], [13.46, 5.67, 9.79], [0.53, 0.06, 10.6], [2.98, 11.92, 1.16]], "Se": [[4.62, 9.36, 13.92], [10.43, 6.06, 8.11], [1.01, 2.11, 0.53], [8.95, 1.56, 3.08], [10.98, 6.24, 4.65], [9.64, 9.01, 6.76], [6.82, 9.97, 0.17], [0.57, 9.41, 14.18], [4.68, 4.48, 10.63], [6.23, 9.71, 5.68], [11.79, 2.32, 5.26], [10.07, 7.39, 9.99], [3.32, 9.05, 8.15], [5.36, 3.48, 3.19], [12.3, 0.08, 2.29], [13.47, 11.04, 4.29], [9.3, 6.36, 0.47], [0.73, 6.74, 8.46], [0.63, 0.16, 4.81], [13.41, 12.89, 5.74], [9.53, 2.82, 5.01], [6.64, 10.39, 2.47], [7.32, 4.51, 2.29], [6.65, 2.46, 13.85], [9.65, 10.73, 5.2], [5.89, 13.32, 12.41], [6.92, 13.53, 10.32], [5.81, 14.05, 1.34], [5.65, 6.48, 9.94], [12.59, 9.32, 8.69], [0.48, 13.13, 13.8], [1.56, 9.16, 5.14], [11.9, 10.09, 11.78], [12.22, 12.37, 11.39], [4.17, 0.15, 4.09], [11.49, 4.84, 12.52]]}}, "density": {"method": "The volume that VASP's r²SCAN+rVV10 gave after the learned potential's quench.", "known_error": "It was about 4% under the measured density in 32 chalcogenide glasses and films.", "g_per_cm3": 3.17}, "thermal_conductivity": {"method": "Calculated by the harmonic theory of Allen and Feldman, in r²SCAN+rVV10 without spin, by our plane-wave PAW DFT code. That relaxed the cell's atoms again at its volume, to 0.003 eV/Å, and found its force constants by perturbation theory, at 300 eV and Γ. They were interpolated to 4×4×4 wavevectors, with the long-ranged forces of the Born charges. A mode's diffusivity sums its couplings to the others by the heat flux, and we gave that sum's delta function a Gaussian's standard deviation of 0.51 meV, which is four spacings of the lower half of the modes. The modes have Bose–Einstein statistics, and the structure is frozen at every temperature. Anharmonicity, the long free paths of sound waves, any electrons' heat and a film's interfaces are left out.", "known_error": "It usually reads low, and it failed its check on changes. For about 35 chalcogenide glasses and films at room temperature, it gave a median of about 0.75 of the measured value, and 0.6 to 1.15 for eight in ten. Most bulk selenides read about 0.7, as did Ge₂Sb₂Te₅, the best-measured film, while one laboratory's films and two Te-rich glasses mostly read high. It followed the changes among bulk Ge–Ga–Se glasses, but among like tellurides it did worse than assuming none. Other temperatures are unchecked, and many such glasses soften or crystallise below 600 K.", "at_300_k_w_per_m_k": 0.118, "along_x_y_and_z_at_300_k_w_per_m_k": [0.128, 0.117, 0.107], "by_temperature_w_per_m_k": {"100 K": 0.108, "150 K": 0.114, "200 K": 0.116, "250 K": 0.117, "300 K": 0.118, "400 K": 0.118, "500 K": 0.119, "600 K": 0.119}}, "dielectric_response": {"method": "Perturbation theory in r²SCAN+rVV10 by our DFT code, on one shifted k-point, with the ions' part from the harmonic modes at Γ. One soft mode can dominate that part in a cell.", "known_error": "These weren't checked against measurements, and defect levels in a quenched cell's gap can inflate them. In 99 chalcogenide cells the electronic constant was a median 6% above that of a method in VASP, and the static one 9%.", "electronic_dielectric_constant": 5.92, "static_dielectric_constant": 7.62, "mean_born_charges_e": {"As": 1.6, "S": -0.49, "Se": -0.22}}, "run_times": ["r²SCAN+rVV10 relaxation, perturbation theory with a field and Allen–Feldman sums in our DFT code (97 atoms): 785 s on 16 vCPUs (AMD EPYC)."]}